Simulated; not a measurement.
{"formula": "W3Cr13", "space_group": "Amm2", "property": "orbital make-up of the electronic states", "method": {"name": "r²SCAN, with Löwdin's projections of the states", "program": "our DFT code", "known_error": "In our tests on 61 crystals, our DFT code and VASP agreed within 0.05 eV on a centre and 1 point on a share nine times in ten, but another choice of orbitals often changes a share by 10 to 60% of itself, and typically moves a centre by 0.1 eV, or by 0.3 for an early metal's d and 0.7 for a metal's p."}, "notes": ["Our DFT code projects the states on free atoms' orbitals, made orthogonal by Löwdin's method, and our own script averages over energy, so counts and shares are approximate.", "A shell's centre is the mean energy of the middle 80% of its filled states, over all its element's atoms, and its marks are the means around their 10% and 90% points. Its count includes its share of the bonds, so a formally empty shell has one too.", "Energies are from the Fermi level, and states are counted down to −17 eV. A shell may have gaps between its marks, so its centre is a mean and needn't be a level. Weight in a distant band can pull a mark far out, and the centre too.", "Densities of states are of both spins, and are converged to about 5%, except beside narrow peaks and in dips. Those at the Fermi level are averaged over about 0.1 eV, so beside a steep edge they take in its tail.", "The rest of the states lies in shells that aren't named, such as most elements' outer s, or in no orbital, as between the atoms. Most metals' empty p shells aren't projected on, so their neighbours' counts and shares take in part of that weight.", "These states are calculated without spin–orbit coupling, which would split W 5d.", "The remaining notes are on the crystal's structure and ground state.", "r²SCAN puts the magnetic metals Cr, Fe and Co too low in energy beside many of their compounds, so one that has been made can seem unstable, most of all where that element is among its competing phases.", "The magnetic orders were compared without spin–orbit coupling, which is strong on W, and can change which is lowest.", "r²SCAN can give a metal moments that are too large, or that the real one lacks, and can choose the wrong order."], "values": {"filled_shells": {"W 5d": {"electrons_per_atom": 5.0, "centre_eV": -2.91, "lower_mark_eV": -4.7, "upper_mark_eV": -1.0}, "Cr 3d": {"electrons_per_atom": 5.0, "centre_eV": -2.46, "lower_mark_eV": -4.1, "upper_mark_eV": -1.2}}, "states_at_the_fermi_level_per_eV_per_atom": 0.16, "mean_states_per_eV_per_atom_in_ranges_from_the_fermi_level": {"−1.5 to 0 eV": 0.67, "−0.3 to 0 eV": 0.15, "0 to 0.3 eV": 0.19, "0 to 1.5 eV": 1.19}, "shares_at_the_fermi_level_percent": {"Cr 3d": 57, "W 5d": 14, "the rest": 29}, "states_at_the_fermi_level_per_eV_per_atom_of_its_element": {"W 5d": 0.12, "Cr 3d": 0.11}}, "structure": {"cell": {"a": 5.997, "b": 8.449, "c": 8.464}, "sites": [["W", "2a", 0, 0, 0], ["W", "4c", 0.2513, 0, 0.2538], ["Cr", "2a", 0, 0, 0.5034], ["Cr", "2b", 0.5, 0, 0.0002], ["Cr", "2b", 0.5, 0, 0.5048], ["Cr", "4c", 0.2518, 0, 0.7505], ["Cr", "4d", 0, 0.2483, 0.7518], ["Cr", "4e", 0.5, 0.2487, 0.7523], ["Cr", "8f", 0.2514, 0.2489, 0.5025]], "relaxed_in": "r²SCAN", "starting_structure": "a calculated one from the Alexandria database"}, "ground_state": {"method": "r²SCAN", "program": "our DFT code", "energy_above_hull_meV_per_atom": 110, "magnetic_order": "ferrimagnetic"}, "notes_on_the_results": {"notes": ["Within 1.5 eV of the Fermi level the density of states, per eV and atom and averaged over about 0.1 eV, is highest (2.23) at +1.30 eV. Within 1.5 eV of the Fermi level it is lowest (0.14) at −0.05 eV."]}, "run_times": {"this_property": ["Our DFT code, r²SCAN single point with density of states (16 atoms, 6×6×6 k-mesh, 11×11×11 k-mesh for the density of states, spin-polarised): 2.5 min on 16 vCPUs (AMD EPYC)."]}}